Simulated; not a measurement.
{"film": "amorphous Sc₂O₃", "guest": "K", "charge": "+1", "method": "Plane-wave PAW DFT in our DFT code, at Γ, in fixed periodic cells with one added atom of the guest. Many starts were proposed by a learned potential, and r²SCAN found every structure here, with a cutoff of 330 eV, coarse grids and a held total spin. Energies are single points at those structures, with a free spin and the program's search for lower electronic states, in r²SCAN, r²SCAN+rVV10 and PBEsol at 570 eV, and in HSE06 and DD-PBE0 at 510 eV. (The cutoffs are smooth, and the program's warnings quote their upper ends, 10% higher.) Another method may prefer another site, spin or path than r²SCAN's. DD-PBE0 is PBE0 with 1/ε∞ of exact exchange, here 0.23. A full shell with a wide gap was tested for a magnetic state only in r²SCAN. There is no spin–orbit coupling, and no thermal or zero-point term. A cell's highest filled and lowest empty Kohn–Sham levels are given where they lie at the guest, shifted for its images, which can put them outside the gap.", "cells": "The film is modelled by 6 periodic cells, with no surface, which were chosen from 11 for a low energy and a wide gap. First the learned potential PET-MAD-S 1.6 quenched them from the melt at a median rate of about 300 K/ps, with springs to keep hot anions from pairing. r²SCAN, in an earlier build of our DFT code, then aged each by keeping whichever of over 100 local disturbances lowered it, and r²SCAN+rVV10 relaxed it to zero stress. This record uses 2 of them.", "check_against_measurements": "This film and charge haven't been checked. In the method's main check, which it missed, singly charged ions' barriers in SiO₂ and As₂Se₃ were about a quarter too low. Six looser comparisons were from 56% too low to 31% too high, and four disputed or doubtful measurements were missed by factors of 2 to 9.", "known_errors": "Cells' barriers scatter by a median 21% of their mean. A missed chain leaves a barrier too high, and a missed site too low. Searched twice as hard from another seed, 11 barriers under 2.8 eV moved by a mean of 7% (37% at worst). Higher ones are usually too high: 11 moved by a mean of 12% (39% at worst), mostly downwards. The RPA, at r²SCAN's structures, differed from 113 full shells' barriers by a mean of 4%, and VASP's r²SCAN from 14 barriers by 1%. In cells four times as large, 9 barriers at charge +1 moved by a mean of 1.4%, and 3 other saddles weren't found again. Real films have rarer and deeper traps, and other defects, than a few small cells do.", "film_alone": {"atoms_in_a_cell": {"O": 63, "Sc": 42}, "density_g_per_cm3": 3.88, "r²SCAN_permittivity_at_Γ_as_a_median_of_three_cells": {"static": 20.17, "optical": 4.29}, "gap_at_Γ_eV": {"r²SCAN": 4.35, "r²SCAN+rVV10": 4.34, "PBEsol": 3.83, "HSE06": 5.58, "DD-PBE0": 6.14}}, "definitions": "A cell's barrier is the highest top on the lowest chain of hops found that takes the guest from its lowest site to a site at least 10 Å away, and counts from the lowest site. The search, in r²SCAN, pulled the guest from the low sites in many directions, ran elastic bands between some of them, converged the saddles that mattered, and relaxed to both sides of each. The other methods were run only at the first site and r²SCAN's one or two highest tops, so they can miss their own highest. It's that atom's own barrier, with no field and no other defect. The charge is the whole cell's, and the barrier has no correction for its images. The film's strain energy is that of its atoms as they stand, with the guest taken away, over the untouched film. Its lasting change compares the last site with the first, each emptied and relaxed. Two of the film's atoms count as bonded up to 0.33 Å over their covalent radii's sum, unless both are Si, Ge, B or P and they share two or more N, O or C neighbours. A bond is listed as broken or made only if their distance also changes by over 0.5 Å, and a metal's contacts with metals, Si or Ge aren't listed.", "this_charge's_mean_energy_over_the_stablest_at_mid-gap_eV": {"r²SCAN": 0.0, "HSE06": 0.0}, "methods_spread_percent_of_r²SCAN's": 8, "methods_agree_on_the_cells'_order": true, "rates": {"about": "log₁₀ of the rate a second of such a move, from each method's mean barrier, with an assumed prefactor of 10¹³ a second, no field, and the film and the charge unchanged. An error of 0.2 eV is 1.5 powers of ten at 400 °C.", "100 °C": {"r²SCAN": -33.6, "r²SCAN+rVV10": -33.5, "PBEsol": -31.2, "HSE06": -35.1, "DD-PBE0": -34.8, "r²SCAN's_slowest_and_fastest_cells": [-38.3, -28.9]}, "400 °C": {"r²SCAN": -12.8, "r²SCAN+rVV10": -12.8, "PBEsol": -11.5, "HSE06": -13.7, "DD-PBE0": -13.5, "r²SCAN's_slowest_and_fastest_cells": [-15.4, -10.2]}}, "by_cell": {"cell 1": {"search": "13 paths that a learned potential proposed, 347 pulls and 14 bands met 102 sites and 54 converged saddles, in 11,272 force calls, of which the last 4,813 gained little or nothing.", "barrier_eV": {"r²SCAN": 3.1, "r²SCAN+rVV10": 3.09, "PBEsol": 2.97, "HSE06": 3.2, "DD-PBE0": 3.18, "RPA on r²SCAN's orbitals, at Γ only, with a screening cutoff of 400 eV": 3.2}, "r²SCAN": {"lowest_site": {"film's_bonds_changed": {"broken": {"Sc–O": 26}, "made": {"Sc–O": 25}}, "neighbours_Å": "O 2.52, O 2.54, O 2.58, O 2.60, O 2.88, Sc 2.98, O 3.01, O 3.13", "guest's_Bader_charge_e": 0.8, "cell's_moment_μB": 0, "film's_strain_energy_eV": 0.79, "atoms_within_3.6_Å_of_the_guest_xyz": "O 0.14 2.30 1.00; O 0.83 -1.35 -1.99; O -2.27 -1.05 -0.62; O 0.15 -0.36 2.57; O -2.30 1.61 0.64; Sc -1.26 1.15 2.44; O 1.23 1.65 -2.20; O -1.53 1.99 -1.88; Sc 1.94 -2.40 -0.67; Sc 1.63 2.70 -0.44; Sc -1.25 -2.08 -2.13; O 0.70 -3.12 0.92; O 2.81 -1.55 1.10; O 3.14 1.45 0.07; Sc 1.41 -1.91 2.52; Sc -3.11 0.64 -1.48; Sc -1.45 3.23 -0.21; Sc -0.43 1.09 -3.40"}, "highest_top": {"distance_from_the_lowest_site_Å": 1.6, "film's_bonds_changed_since_then": {"broken": {"Sc–O": 17}, "made": {"Sc–O": 14}}, "neighbours_Å": "O 2.23, O 2.30, O 2.48, O 2.54, O 2.61, O 2.65, Sc 2.66, Sc 2.77", "guest's_Bader_charge_e": 0.75, "cell's_moment_μB": 0, "film's_strain_energy_eV": 2.0}, "hops": [{"top_eV": 2.07, "next_site_eV": 1.82, "guest_moves_Å": 0.8, "film's_largest_move_Å": 1.3, "lesser_sites_passed": 3}, {"top_eV": 3.1, "neighbours_at_the_top_Å": "O 2.23, O 2.30, O 2.48, O 2.54, O 2.61, O 2.65, Sc 2.66, Sc 2.77", "next_site_eV": 0.47, "neighbours_there_Å": "O 2.46, O 2.53, O 2.55, O 2.56, O 2.62, O 2.85, O 2.88, O 3.16, O 3.24", "guest_moves_Å": 3.8, "film's_largest_move_Å": 2.0, "lesser_sites_passed": 3}, {"top_eV": 2.95, "next_site_eV": 1.68, "neighbours_there_Å": "O 2.41, O 2.42, O 2.45, O 2.59, O 2.64, Sc 2.66, O 2.84, Sc 2.89", "guest_moves_Å": 3.7, "film's_largest_move_Å": 1.0, "lesser_sites_passed": 3}, {"next_site_eV": 2.17, "guest_moves_Å": 4.3, "film's_largest_move_Å": 0.5, "lesser_sites_passed": 2}], "film's_bonds_changed_at_the_end": {"broken": {"Sc–O": 16}, "made": {"Sc–O": 12}}, "lasting_change_in_the_film_eV": -0.17}}}, "run_times": ["further relaxations at one charge, in r²SCAN at the searches' cutoff, in our DFT code, 2 runs (106 atoms): 725 to 1,124 s each on 8 vCPUs (AMD EPYC).", "a stretch of the search for hops, in r²SCAN at the searches' cutoff, in our DFT code, 6 runs (106 atoms): 727 to 8,302 s each on 16 vCPUs (AMD EPYC, AMD EPYC 9755, Intel Xeon).", "searches for saddles and their ends with a learned potential, and not DFT, 4 runs (106 atoms): 668 to 859 s each on one shared H100.", "saddles from proposed paths, in r²SCAN at the searches' cutoff, in our DFT code, 2 runs (106 atoms): 1,544 to 7,329 s each on 8 vCPUs (AMD EPYC, Intel Xeon).", "single points in r²SCAN, with the search for lower states, in our DFT code, 8 runs (105 to 106 atoms): 71 to 471 s each on 8 vCPUs (AMD EPYC 9755, Intel Xeon).", "single points in r²SCAN, then r²SCAN+rVV10, then PBEsol, with the search for lower states, in our DFT code, 6 runs (106 atoms): 112 to 126 s each on 8 vCPUs (AMD EPYC 9755).", "single points in HSE06, then DD-PBE0, with the search for lower states, in our DFT code, 6 runs (106 atoms): 15 to 17 s each on one H100.", "relaxations of the film with the guest taken out, in r²SCAN at the searches' cutoff, in our DFT code, 2 runs (105 atoms): 283 to 295 s each on 4 vCPUs (AMD EPYC 9755).", "single point with r²SCAN, then the RPA, in our DFT code, 3 runs (106 atoms): 33 to 36 s each on one H100."]}